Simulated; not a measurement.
{"formula": "LuFe2O4", "space_group": "P2/c", "property": "relaxed structure and ground state", "method": {"name": "HSEsol", "program": "dft", "in_general": "The crystal is relaxed with density functional theory in a plane-wave PAW code, using HSEsol, a hybrid of PBEsol with a quarter of exact exchange at short range, with spin. DFT starts from a learned potential's guess (PET-MAD or PET-OMat) where that lies near the starting structure, and from the starting structure too where the guess goes far. A few collinear magnetic orders are tried wherever a moment survives, and the relaxation keeps the starting symmetry unless such an order lowers it. All this is at 0 K, for perfectly ordered crystals, without zero-point energy, spin–orbit coupling, a Hubbard U or long-range dispersion forces. Here r²SCAN relaxes each crystal first and searches its magnetic orders. HSEsol then relaxes it again on a coarser k-mesh, and its energy is corrected to the usual mesh by the change that r²SCAN shows between the two. In HSE06, where we tested it, that leaves an error of about 2 meV per atom in an insulator, and up to 20 in a metal. Where both functionals give a crystal no moments and a gap of over 0.15 eV, and r²SCAN shows that the coarser mesh displaces its structure, that is corrected in the same way.", "caveats": ["HSEsol keeps HSE06's screening length, which HSE06's authors chose partly by its agreement with 13 solids' measured band gaps, and this crystal may have been among them."]}, "structure": {"cell": {"a": 8.468, "b": 3.454, "c": 5.826, "beta": 104.12}, "sites": [["Lu", "2e", 0, 0.2503, 0.25], ["Fe", "4g", 0.3639, 0.2481, 0.0561], ["O", "4g", 0.1256, 0.2495, 0.9589], ["O", "4g", 0.3825, 0.2541, 0.4001]], "relaxed_in": "HSEsol", "starting_structure": "a calculated one from the Materials Project", "before_relaxation": {"space_group": "R-3m", "cell": {"a": 3.471, "c": 25.368}, "sites": [["Lu", "3a", 0, 0, 0], ["Fe", "6c", 0, 0, 0.2143], ["O", "6c", 0, 0, 0.1284], ["O", "6c", 0, 0, 0.293]]}}, "values": {"volume_Å3_per_atom": 11.81, "density_g_per_cm3": 7.05, "formation_energy_eV_per_atom": -2.409, "band_gap_eV": 1.43, "least_direct_gap_eV": 1.46, "magnetic_order": "antiferromagnetic", "net_spin_moment_μB_per_formula_unit": 0.0, "largest_atomic_spin_moment_μB": 3.66}, "notes_on_the_results": {"notes": ["Relaxed LuFe₂O₄: space group P2/c, which is within 0.1 Å of space group C2/m, 14 atoms in the primitive cell, 11.81 Å³ per atom, 7.05 g/cm³", "The crystal began in space group R-3m with 7 atoms in the primitive cell, and lost some of that symmetry.", "Neighbours: Lu has 6 O (2 at 2.21 and 4 at 2.23 Å) [LuO₆ octahedron, angles 78 to 102°]. Fe has 5 O at 1.96 to 2.10 Å [FeO₅ trigonal bipyramid]. O1 has 1 Fe at 1.96 Å and 3 Lu (1 at 2.21 and 2 at 2.23 Å). O2 has 4 Fe (2 at 1.97, 1 at 1.98 and 1 at 2.10 Å). The shortest Fe–Fe distance is 2.81 Å, Lu–Lu 3.39 Å and Lu–Fe 3.53 Å.", "Formation energy: −2.409 eV per atom, from hcp Lu (space group P6_3/mmc, ferromagnetic in the lowest state that our search found in HSEsol, unlike the real metal), ferromagnetic bcc Fe (space group Im-3m) and O₂ molecules.", "Magnetism: undecided, since the states that were compared may fill their orbitals differently. The results here are for the one that ends lowest, which is antiferromagnetic, with no net moment. That doubt is from r²SCAN's search. Spins are parallel out to 2.81 Å, and opposed in half of the Fe–Fe pairs at 3.08 Å and in half at 3.39 Å. The moments within atomic spheres, whose radii are about 0.4 of each atom's shortest bond and so grow with it, are Fe ±3.66, O2 ±0.14, O1 ±0.08 μB. r²SCAN searched the magnetic orders from 11 collinear starts, and its best with opposed spins was then relaxed in HSEsol, as were parallel spins. In HSEsol it lies 78 meV per Fe below them, give or take 70 on these k-meshes. Only one of the two has a gap, so they may differ in the state of their orbitals and not just in the coupling of their spins. So that difference isn't given as the energy between orders.", "r²SCAN had relaxed the crystal to 12.04 Å³ per atom.", "Band gap (HSEsol): 1.43 eV, indirect. The least direct gap is 1.46 eV. That is in the zone of the magnetic cell, which is twice as large as the crystal's primitive cell and folds its bands. On this structure r²SCAN's gap is 0.48 eV, and its least direct gap is 0.51 eV."]}, "run_times": {"this_calculation": ["r²SCAN single point, 10 runs: from 5 s (7 atoms, 121 k-points, spin-polarised) to 26 s (7 atoms, 1,058 k-points, spin-polarised) on 4 vCPUs, summing to 1.9 min.", "r²SCAN single point, 13 runs (spin-polarised): from 4 s (14 atoms, 196 k-points, light settings) to 60 s (28 atoms, 392 k-points) on 16 vCPUs, summing to 3.7 min.", "r²SCAN relaxation, 4 runs (spin-polarised): from 14 s (7 atoms, 578 k-points, 6 steps) to 21 s (14 atoms, 240 k-points, 6 steps) on 16 vCPUs, summing to 72 s.", "r²SCAN single point, 2 runs (spin-polarised, light settings): 38 s (7 atoms, 338 k-points) and 50 s (14 atoms, 169 k-points) on 4 vCPUs.", "HSEsol single point, 2 runs (28 atoms, 32 k-points, spin-polarised): 4.1 to 4.9 min each on 32 vCPUs (AMD EPYC).", "HSEsol single point, 2 runs (7 atoms, 128 k-points, spin-polarised): 40 to 67 s each on 16 vCPUs (AMD EPYC).", "PBEsol+U single point, 4 runs (spin-polarised): from 5 s to 9 s (both of those: 7 atoms, 49 k-points) on 4 vCPUs, summing to 31 s.", "PBEsol+U single point (7 atoms, 49 k-points, spin-polarised): 4 s on 4 vCPUs (AMD EPYC).", "PBEsol+U search for the lowest filling of the orbitals (7 atoms, 49 k-points, spin-polarised, light settings): 47 s on 4 vCPUs (Intel Xeon).", "HSEsol relaxation (28 atoms, 32 k-points, spin-polarised, 6 steps): 57 min on 32 vCPUs (Intel Xeon).", "HSEsol relaxation (7 atoms, 128 k-points, spin-polarised, 6 steps): 9.5 min on 16 vCPUs (AMD EPYC).", "r²SCAN single point with band energies, 2 runs (28 atoms, 135 k-points, spin-polarised): 30 s (bands at 44 k-points) and 63 s (bands at 150 k-points) on 16 vCPUs (Intel Xeon).", "HSEsol single point with band energies (28 atoms, 30 k-points, bands at 3 k-points, spin-polarised): 14 min on 16 vCPUs (AMD EPYC).", "Together these used 44 vCPU-hours."]}}